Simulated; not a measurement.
{"formula": "K2TlAs", "space_group": "P2_1/m", "property": "orbital make-up of the electronic states", "method": {"name": "r²SCAN+rVV10, with Löwdin's projections of the states", "program": "our DFT code", "known_error": "In our tests on 61 crystals, our DFT code and VASP agreed within 0.05 eV on a centre and 1 point on a share nine times in ten, but another choice of orbitals often changes a share by 10 to 60% of itself, and typically moves a centre by 0.1 eV, or by 0.3 for an early metal's d and 0.7 for a metal's p."}, "notes": ["Our DFT code projects the states on free atoms' orbitals, made orthogonal by Löwdin's method, and our own script averages over energy, so counts and shares are approximate.", "A shell's centre is the mean energy of the middle 80% of its filled states, over all its element's atoms, and its marks are the means around their 10% and 90% points. Its count includes its share of the bonds, so a formally empty shell has one too.", "Energies are from the valence-band top, and states are counted down to −17 eV. A shell may have gaps between its marks, so its centre is a mean and needn't be a level. Weight in a distant band can pull a mark far out, and the centre too.", "The shares of the highest filled and the lowest empty state are means over any states that are degenerate with them. Those within 0.3 eV can differ, since a flatter band nearby can outweigh that state.", "The rest of the states lies in shells that aren't named, such as most elements' outer s, or in no orbital, as between the atoms. Most metals' empty p shells aren't projected on, so their neighbours' counts and shares take in part of that weight.", "These states are calculated without spin–orbit coupling, which would split Tl 6p.", "The remaining notes are on the crystal's structure and ground state.", "Without spin–orbit coupling, a narrow gap in r²SCAN+rVV10 of a compound of Sb, Te, Hg or Tl can be too wide as well as too narrow."], "values": {"filled_shells": {"K 3p": {"electrons_per_atom": 6.0, "centre_eV": -14.77, "lower_mark_eV": -14.9, "upper_mark_eV": -14.7}, "Tl 6s": {"electrons_per_atom": 1.6, "centre_eV": -5.88, "lower_mark_eV": -8.3, "upper_mark_eV": -3.3}, "Tl 6p": {"electrons_per_atom": 1.8, "centre_eV": null, "lower_mark_eV": null, "upper_mark_eV": -0.4}, "As 4s": {"electrons_per_atom": 1.7, "centre_eV": -9.47, "lower_mark_eV": -11.0, "upper_mark_eV": -6.6}, "As 4p": {"electrons_per_atom": 4.1, "centre_eV": -1.17, "lower_mark_eV": -3.8, "upper_mark_eV": -0.4}}, "shares_within_0.3_eV_of_the_valence_band_top_percent": {"As 4p": 58, "Tl 6p": 24, "Tl 6s": 6, "the rest": 11}, "shares_within_0.3_eV_of_the_conduction_band_bottom_percent": {"Tl 6p": 69, "As 4p": 8, "Tl 6s": 2, "As 4s": 2, "the rest": 19}, "shares_of_the_highest_filled_state_percent": {"As 4p": 66, "Tl 6p": 17, "Tl 6s": 9, "the rest": 8}, "shares_of_the_lowest_empty_state_percent": {"Tl 6p": 55, "As 4s": 6, "As 4p": 4, "Tl 6s": 2, "the rest": 33}}, "structure": {"cell": {"a": 6.92, "b": 4.406, "c": 9.639, "beta": 109.54}, "sites": [["K", "2e", 0.1989, 0.25, 0.4179], ["K", "2e", 0.7465, 0.25, 0.9337], ["Tl", "2e", 0.6387, 0.25, 0.2758], ["As", "2e", 0.1499, 0.25, 0.7848]], "relaxed_in": "r²SCAN+rVV10", "starting_structure": "a calculated one from the Alexandria database"}, "ground_state": {"method": "r²SCAN+rVV10", "program": "our DFT code", "energy_above_hull_meV_per_atom": 0, "magnetic_order": "none"}, "notes_on_the_results": {"notes": ["Part of Tl 6p lies far down, among the s bands, which pull its lower mark down to −9.1 eV, and can pull its centre too, which comes out at −1.88 eV, so neither is given as a value.", "The highest energy at which K 3p holds most of the states is −14.63 eV, and the next band begins 2.70 eV above that."]}, "run_times": {"this_property": ["Our DFT code, r²SCAN+rVV10 single point with density of states (8 atoms, 140 k-points, 702-point k-mesh for the density of states): 15 s on 16 vCPUs (AMD EPYC)."]}}